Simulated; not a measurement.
{"material": "amorphous Y₀.₆Lu₀.₄O₁.₅ on GaP", "family": "amorphous insulators on silicon, germanium and other cubic channels", "design": {"channel": "GaP", "host": "Y", "guest": "Lu", "share": 0.4, "nitrogen": 0}, "what": "one periodic stack of amorphous Y₀.₆Lu₀.₄O₁.₅ and GaP(001), with two interfaces", "formula": "Ga48Lu18Y28O81P40", "method": "A stack is periodic, with two abrupt interfaces on GaP(001), and has no native oxide, interlayer, hydrogen or fixed charge. Both of the channel's faces end in Ga. The insulator has just enough extra anions to take the electrons of the faces' cut bonds. The insulator was melted and quenched between the faces by the learned potential PET-MAD, with every mass set to 25 u, under restraints that keep the channel whole, its back bonds free of anions, the anions apart and the film unpolarised. Then r²SCAN relaxed it for up to about eight steps at one k-point, with the channel's inner planes held, and lined up the two sides by the potentials at their atoms. The insulator's edges are medians over 6 cells of the glass alone, which PET-MAD quenched and r²SCAN relaxed. They are from PBE0 with 1/ε∞ of exact exchange, in one snapshot of PET-MAD's zero-point and 300 K vibrations. The channel's edges are HSE06's at r²SCAN's lattice, with the valence edge raised as spin–orbit coupling raises r²SCAN's. The code is our DFT code, but for the channel's lattice and spin–orbit shift and the glass's ε∞, which are VASP's.", "check_against_measurements": {"summary": "This method failed its check, against internal photoemission from one group on 12 channels and photoemission from seven groups on silicon. Between channels, a change in the insulator's conduction edge over the channel's valence edge was 0.68 eV off (root mean square), where 0.5 was allowed and predicting no change gives 0.70. A change of insulator was 0.69 eV off for electrons, against 0.64, and 0.87 for holes, against 0.92. Without silica, both were about twice as far off as predicting no change. Against internal photoemission, the conduction edges of insulators other than silica lay 0.5 eV too low on silicon, on average, and 0.5 eV too high on germanium. Barriers for holes were 0.7 eV too high on average, and Al₂O₃'s and HfO₂'s on silicon 0.9 to 2.3 eV too high. Nine of the alloy channels weren't compared, SiGe among them. The channel's gap, which the barrier for electrons subtracts, is unchecked, as are the density, the permittivity and the bonds.", "properties": {}}, "caveats": ["The potential feels no long-range field, and it sets where the ions near the interface end up, and so the interface's dipole. Melting eight pairs again in r²SCAN moved their mean barriers by up to 0.7 eV, and the standard errors leave that out.", "A stack has a gap if r²SCAN gives it over 0.3 eV at its one k-point. The others are averaged in, and the mean is unsound if they are the majority.", "By our own rule, a cell is partly crystallised if its cations' strongest Bragg peak is over half a perfect crystal's. Glassy ones have 0.15 to 0.4 of it, and some lie between.", "The hybrid's gaps of these glasses can miss those of real films by about 2 eV either way. Silica's is 9.9 eV against a measured 8.9 (Afanas'ev and Stesmans, 2000)."], "this_stack": {"electron_barrier_ev": 1.554, "hole_barrier_ev": 1.638, "r2scan_gap_at_one_k_point_ev": 2.251}, "mean_of_all_stacks": {"electron_barrier_ev": 1.122, "hole_barrier_ev": 2.069, "percent_with_a_gap": 100.0}, "partly_crystallised": false, "strongest_bragg_peak_of_the_cations": 0.483, "mean_atom_of_the_channel_faces": {"bonds_to_insulator_anions": 2.0, "bonds_to_insulator_cations": 0.0, "bonds_along_the_face": 0.0, "share_with_under_four_bonds": 0.0}, "largest_force_left_ev_angstrom": 0.519, "quench_ps": 13.8, "structure_from_learned_potential": {"lattice_angstrom": [[10.9, 0.0, 0.0], [0.0, 10.9, 0.0], [0.0, 0.0, 30.624]], "sites_fractional": [["Ga", 0.9444, 0.957, 0.4475], ["Ga", 0.2967, 0.2759, 0.4463], ["Ga", 0.9966, 0.4649, 0.4506], ["Ga", 0.2611, 0.7814, 0.443], ["Ga", 0.5068, 0.9766, 0.445], ["Ga", 0.754, 0.2723, 0.4532], ["Ga", 0.5157, 0.5066, 0.4449], ["Ga", 0.7389, 0.723, 0.4419], ["P", 0.1341, 0.3649, 0.4033], ["P", 0.3934, 0.126, 0.4028], ["P", 0.1161, 0.8866, 0.4011], ["P", 0.3719, 0.6281, 0.4048], ["P", 0.6334, 0.3792, 0.4007], ["P", 0.8572, 0.1197, 0.4066], ["P", 0.6263, 0.86, 0.3981], ["P", 0.8862, 0.6101, 0.4035], ["Ga", 0.9976, 0.2419, 0.359], ["Ga", 0.2533, 0.0084, 0.357], ["Ga", 0.0001, 0.7476, 0.357], ["Ga", 0.2475, 0.5001, 0.3575], ["Ga", 0.5063, 0.2534, 0.3561], ["Ga", 0.7457, 0.9983, 0.3561], ["Ga", 0.495, 0.7451, 0.3551], ["Ga", 0.7554, 0.5012, 0.3556], ["P", 0.125, 0.125, 0.3114], ["P", 0.375, 0.375, 0.3114], ["P", 0.125, 0.625, 0.3114], ["P", 0.375, 0.875, 0.3114], ["P", 0.625, 0.125, 0.3114], ["P", 0.875, 0.375, 0.3114], ["P", 0.625, 0.625, 0.3114], ["P", 0.875, 0.875, 0.3114], ["Ga", 0.0, 0.0, 0.2669], ["Ga", 0.25, 0.25, 0.2669], ["Ga", 0.0, 0.5, 0.2669], ["Ga", 0.25, 0.75, 0.2669], ["Ga", 0.5, 0.0, 0.2669], ["Ga", 0.75, 0.25, 0.2669], ["Ga", 0.5, 0.5, 0.2669], ["Ga", 0.75, 0.75, 0.2669], ["P", 0.125, 0.375, 0.2225], ["P", 0.375, 0.125, 0.2225], ["P", 0.125, 0.875, 0.2225], ["P", 0.375, 0.625, 0.2225], ["P", 0.625, 0.375, 0.2225], ["P", 0.875, 0.125, 0.2225], ["P", 0.625, 0.875, 0.2225], ["P", 0.875, 0.625, 0.2225], ["Ga", 0.0, 0.25, 0.178], ["Ga", 0.25, 0.0, 0.178], ["Ga", 0.0, 0.75, 0.178], ["Ga", 0.25, 0.5, 0.178], ["Ga", 0.5, 0.25, 0.178], ["Ga", 0.75, 0.0, 0.178], ["Ga", 0.5, 0.75, 0.178], ["Ga", 0.75, 0.5, 0.178], ["P", 0.125, 0.125, 0.1335], ["P", 0.375, 0.375, 0.1335], ["P", 0.125, 0.625, 0.1335], ["P", 0.375, 0.875, 0.1335], ["P", 0.625, 0.125, 0.1335], ["P", 0.875, 0.375, 0.1335], ["P", 0.625, 0.625, 0.1335], ["P", 0.875, 0.875, 0.1335], ["Ga", 0.9999, 0.001, 0.0886], ["Ga", 0.2503, 0.2493, 0.0866], ["Ga", 0.0017, 0.5, 0.0888], ["Ga", 0.2567, 0.7449, 0.0886], ["Ga", 0.5029, 0.9976, 0.0873], ["Ga", 0.7445, 0.2552, 0.0888], ["Ga", 0.4977, 0.5033, 0.087], ["Ga", 0.7473, 0.7549, 0.0864], ["P", 0.1101, 0.3667, 0.0421], ["P", 0.3908, 0.1342, 0.0416], ["P", 0.1499, 0.8905, 0.046], ["P", 0.3638, 0.6117, 0.038], ["P", 0.6303, 0.3907, 0.0415], ["P", 0.8608, 0.1196, 0.0456], ["P", 0.6137, 0.8662, 0.036], ["P", 0.8906, 0.64, 0.0415], ["Ga", 0.9534, 0.2614, 0.0006], ["Ga", 0.2898, 0.9938, 0.9963], ["Ga", 0.0618, 0.748, 0.0028], ["Ga", 0.2133, 0.4944, 0.9931], ["Ga", 0.5181, 0.2577, 0.9949], ["Ga", 0.7142, 0.0346, 0.9974], ["Ga", 0.4648, 0.7415, 0.9873], ["Ga", 0.774, 0.5012, 0.997], ["Y", 0.893, 0.9051, 0.643], ["O", 0.626, 0.1687, 0.7015], ["Y", 0.2529, 0.6656, 0.8061], ["O", 0.0684, 0.7786, 0.8082], ["Y", 0.9674, 0.199, 0.627], ["O", 0.8626, 0.334, 0.8656], ["O", 0.6739, 0.9246, 0.6629], ["O", 0.5786, 0.4603, 0.7142], ["O", 0.1623, 0.9205, 0.7397], ["O", 0.4466, 0.305, 0.6441], ["O", 0.2273, 0.4099, 0.9405], ["O", 0.232, 0.1976, 0.4956], ["Lu", 0.1819, 0.9622, 0.8118], ["O", 0.7673, 0.4141, 0.7695], ["O", 0.9034, 0.8273, 0.5743], ["Y", 0.0528, 0.0271, 0.9178], ["Y", 0.9473, 0.5543, 0.6249], ["Lu", 0.9034, 0.4848, 0.8173], ["O", 0.1683, 0.7635, 0.494], ["Lu", 0.3781, 0.8517, 0.891], ["O", 0.3618, 0.906, 0.4692], ["O", 0.0147, 0.7291, 0.6611], ["O", 0.4506, 0.5904, 0.7921], ["O", 0.8155, 0.7694, 0.8855], ["O", 0.0663, 0.0189, 0.6457], ["Lu", 0.5544, 0.7863, 0.7874], ["O", 0.0499, 0.3776, 0.7909], ["Lu", 0.6252, 0.6471, 0.547], ["O", 0.9307, 0.6161, 0.7604], ["O", 0.4691, 0.3123, 0.9401], ["O", 0.1304, 0.6505, 0.5781], ["O", 0.5044, 0.1093, 0.5759], ["Y", 0.5019, 0.1004, 0.8159], ["Lu", 0.9201, 0.1774, 0.8234], ["O", 0.5163, 0.2753, 0.7842], ["O", 0.2791, 0.9634, 0.5599], ["Y", 0.0215, 0.0739, 0.7228], ["O", 0.845, 0.1004, 0.6743], ["O", 0.5347, 0.9725, 0.7598], ["O", 0.8488, 0.8216, 0.4756], ["Y", 0.2152, 0.693, 0.6424], ["O", 0.991, 0.1945, 0.9486], ["O", 0.6643, 0.2644, 0.5045], ["O", 0.28, 0.3752, 0.7345], ["Lu", 0.5901, 0.4432, 0.8017], ["O", 0.8403, 0.1403, 0.7616], ["O", 0.6472, 0.1694, 0.9704], ["Y", 0.3983, 0.5579, 0.721], ["O", 0.987, 0.0095, 0.5023], ["O", 0.4847, 0.6676, 0.933], ["O", 0.3445, 0.8374, 0.8045], ["Y", 0.4819, 0.2881, 0.5394], ["O", 0.2253, 0.0825, 0.9524], ["Lu", 0.5504, 0.7809, 0.6531], ["O", 0.6313, 0.8352, 0.5729], ["O", 0.4107, 0.3892, 0.4739], ["Y", 0.6861, 0.296, 0.9076], ["O", 0.3202, 0.1051, 0.7833], ["Y", 0.1244, 0.3281, 0.5384], ["Y", 0.1883, 0.9928, 0.5027], ["Lu", 0.4699, 0.9185, 0.5446], ["O", 0.1311, 0.6286, 0.9683], ["O", 0.1288, 0.496, 0.6521], ["O", 0.2976, 0.415, 0.5591], ["O", 0.0167, 0.5478, 0.8729], ["Y", 0.6529, 0.119, 0.6317], ["O", 0.0143, 0.2655, 0.6951], ["Y", 0.2718, 0.6058, 0.5302], ["O", 0.01, 0.8299, 0.951], ["O", 0.919, 0.0249, 0.8646], ["O", 0.5599, 0.8176, 0.8621], ["O", 0.3323, 0.3475, 0.8547], ["Lu", 0.725, 0.9867, 0.7327], ["O", 0.089, 0.5098, 0.4994], ["Lu", 0.045, 0.7632, 0.7322], ["Y", 0.2588, 0.0451, 0.625], ["Y", 0.0317, 0.3635, 0.9084], ["O", 0.9087, 0.9009, 0.7218], ["O", 0.7295, 0.5963, 0.9499], ["O", 0.2795, 0.6553, 0.877], ["Y", 0.358, 0.9295, 0.7253], ["O", 0.7338, 0.3129, 0.6234], ["O", 0.7622, 0.956, 0.9477], ["Lu", 0.8485, 0.7672, 0.8056], ["O", 0.8865, 0.359, 0.4791], ["Lu", 0.2771, 0.3854, 0.6284], ["O", 0.586, 0.4537, 0.5638], ["O", 0.6606, 0.152, 0.8632], ["Lu", 0.3126, 0.2023, 0.9064], ["O", 0.4711, 0.7501, 0.7177], ["O", 0.8286, 0.5775, 0.5544], ["O", 0.7338, 0.9213, 0.8059], ["Lu", 0.22, 0.2722, 0.8021], ["O", 0.8215, 0.0784, 0.5887], ["O", 0.1769, 0.8913, 0.8811], ["Y", 0.5858, 0.4494, 0.6395], ["O", 0.3738, 0.8727, 0.9651], ["O", 0.2055, 0.6366, 0.7315], ["Lu", 0.6494, 0.6471, 0.8864], ["Lu", 0.7528, 0.5804, 0.7224], ["O", 0.6302, 0.6181, 0.4746], ["O", 0.7277, 0.6131, 0.822], ["Y", 0.7929, 0.281, 0.713], ["Y", 0.7282, 0.9638, 0.8753], ["O", 0.1722, 0.2266, 0.6009], ["Y", 0.076, 0.4446, 0.7214], ["O", 0.6772, 0.6309, 0.6484], ["O", 0.3452, 0.8539, 0.6481], ["O", 0.8658, 0.3836, 0.9686], ["Y", 0.8206, 0.7741, 0.9564], ["O", 0.7142, 0.7564, 0.7473], ["O", 0.3953, 0.0478, 0.8752], ["O", 0.4365, 0.7069, 0.5413], ["O", 0.597, 0.9819, 0.4952], ["O", 0.8805, 0.4745, 0.6846], ["Y", 0.7851, 0.9531, 0.5373], ["Y", 0.3903, 0.4857, 0.9018], ["Y", 0.7844, 0.3772, 0.5509], ["O", 0.5876, 0.456, 0.8742], ["O", 0.3832, 0.564, 0.6465], ["O", 0.0799, 0.1202, 0.7902], ["O", 0.3391, 0.094, 0.6867], ["Y", 0.442, 0.2403, 0.7173], ["Lu", 0.0987, 0.7075, 0.8987], ["O", 0.9664, 0.3656, 0.5813], ["Y", 0.9833, 0.7036, 0.5289], ["O", 0.1283, 0.2075, 0.8731]]}, "structure_after_r2scan": {"lattice_angstrom": [[10.9, 0.0, 0.0], [0.0, 10.9, 0.0], [0.0, 0.0, 30.624]], "sites_fractional": [["Ga", 0.9433, 0.9569, 0.448], ["Ga", 0.2966, 0.2789, 0.4485], ["Ga", 0.9963, 0.4642, 0.4519], ["Ga", 0.2589, 0.7834, 0.4437], ["Ga", 0.5051, 0.9766, 0.4453], ["Ga", 0.7486, 0.2743, 0.4543], ["Ga", 0.512, 0.5072, 0.4452], ["Ga", 0.7379, 0.7246, 0.4411], ["P", 0.1337, 0.3648, 0.4039], ["P", 0.3926, 0.1283, 0.4038], ["P", 0.1143, 0.8868, 0.4009], ["P", 0.3698, 0.6297, 0.4047], ["P", 0.631, 0.3799, 0.4007], ["P", 0.8551, 0.1204, 0.4074], ["P", 0.6243, 0.8614, 0.3976], ["P", 0.8863, 0.6101, 0.4038], ["Ga", 0.9976, 0.2417, 0.3598], ["Ga", 0.2527, 0.0086, 0.3578], ["Ga", 0.9997, 0.7472, 0.3572], ["Ga", 0.2466, 0.4995, 0.3579], ["Ga", 0.5054, 0.2531, 0.3563], ["Ga", 0.7461, 0.9989, 0.3563], ["Ga", 0.4941, 0.7445, 0.3551], ["Ga", 0.7551, 0.501, 0.356], ["P", 0.125, 0.125, 0.3114], ["P", 0.375, 0.375, 0.3114], ["P", 0.125, 0.625, 0.3114], ["P", 0.375, 0.875, 0.3114], ["P", 0.625, 0.125, 0.3114], ["P", 0.875, 0.375, 0.3114], ["P", 0.625, 0.625, 0.3114], ["P", 0.875, 0.875, 0.3114], ["Ga", 0.0, 0.0, 0.2669], ["Ga", 0.25, 0.25, 0.2669], ["Ga", 0.0, 0.5, 0.2669], ["Ga", 0.25, 0.75, 0.2669], ["Ga", 0.5, 0.0, 0.2669], ["Ga", 0.75, 0.25, 0.2669], ["Ga", 0.5, 0.5, 0.2669], ["Ga", 0.75, 0.75, 0.2669], ["P", 0.125, 0.375, 0.2225], ["P", 0.375, 0.125, 0.2225], ["P", 0.125, 0.875, 0.2225], ["P", 0.375, 0.625, 0.2225], ["P", 0.625, 0.375, 0.2225], ["P", 0.875, 0.125, 0.2225], ["P", 0.625, 0.875, 0.2225], ["P", 0.875, 0.625, 0.2225], ["Ga", 0.0, 0.25, 0.178], ["Ga", 0.25, 0.0, 0.178], ["Ga", 0.0, 0.75, 0.178], ["Ga", 0.25, 0.5, 0.178], ["Ga", 0.5, 0.25, 0.178], ["Ga", 0.75, 0.0, 0.178], ["Ga", 0.5, 0.75, 0.178], ["Ga", 0.75, 0.5, 0.178], ["P", 0.125, 0.125, 0.1335], ["P", 0.375, 0.375, 0.1335], ["P", 0.125, 0.625, 0.1335], ["P", 0.375, 0.875, 0.1335], ["P", 0.625, 0.125, 0.1335], ["P", 0.875, 0.375, 0.1335], ["P", 0.625, 0.625, 0.1335], ["P", 0.875, 0.875, 0.1335], ["Ga", 0.9995, 0.0004, 0.0887], ["Ga", 0.2496, 0.2495, 0.0866], ["Ga", 0.0008, 0.5007, 0.0885], ["Ga", 0.256, 0.7438, 0.0884], ["Ga", 0.5016, 0.9975, 0.0883], ["Ga", 0.7448, 0.2535, 0.0892], ["Ga", 0.4971, 0.5029, 0.0873], ["Ga", 0.747, 0.7548, 0.0864], ["P", 0.1076, 0.3651, 0.0424], ["P", 0.3904, 0.1329, 0.0427], ["P", 0.1454, 0.8863, 0.0466], ["P", 0.3603, 0.6068, 0.0387], ["P", 0.6308, 0.3889, 0.0429], ["P", 0.8567, 0.114, 0.0461], ["P", 0.6069, 0.8636, 0.0393], ["P", 0.8894, 0.6393, 0.0419], ["Ga", 0.9478, 0.2599, 0.0026], ["Ga", 0.2878, 0.9873, 0.9992], ["Ga", 0.0594, 0.7454, 0.0012], ["Ga", 0.2094, 0.4921, 0.9921], ["Ga", 0.521, 0.2554, 0.9965], ["Ga", 0.7046, 0.0276, 0.999], ["Ga", 0.4593, 0.735, 0.9875], ["Ga", 0.7715, 0.5009, 0.998], ["Y", 0.8834, 0.911, 0.6429], ["O", 0.6193, 0.1698, 0.7003], ["Y", 0.2319, 0.6407, 0.8042], ["O", 0.0553, 0.7635, 0.8172], ["Y", 0.964, 0.2026, 0.6284], ["O", 0.8638, 0.3193, 0.8632], ["O", 0.6631, 0.9294, 0.6642], ["O", 0.5771, 0.4603, 0.7134], ["O", 0.1431, 0.9209, 0.7416], ["O", 0.4578, 0.3034, 0.6358], ["O", 0.2244, 0.403, 0.9408], ["O", 0.2315, 0.2004, 0.4974], ["Lu", 0.1624, 0.947, 0.8134], ["O", 0.7679, 0.4123, 0.7688], ["O", 0.896, 0.8293, 0.5739], ["Y", 0.0504, 0.0269, 0.9196], ["Y", 0.9411, 0.5593, 0.6241], ["Lu", 0.9066, 0.4783, 0.8171], ["O", 0.1655, 0.7648, 0.4939], ["Lu", 0.3722, 0.8395, 0.8933], ["O", 0.3587, 0.9094, 0.4694], ["O", 0.0076, 0.7335, 0.6604], ["O", 0.4395, 0.5818, 0.7908], ["O", 0.798, 0.7678, 0.8858], ["O", 0.0584, 0.0212, 0.6473], ["Lu", 0.5238, 0.7795, 0.7877], ["O", 0.0956, 0.4226, 0.7922], ["Lu", 0.6217, 0.6512, 0.5447], ["O", 0.9207, 0.6232, 0.7613], ["O", 0.4693, 0.3094, 0.9421], ["O", 0.1254, 0.659, 0.5775], ["O", 0.5074, 0.1075, 0.5739], ["Y", 0.48, 0.1136, 0.8181], ["Lu", 0.8567, 0.1381, 0.8265], ["O", 0.5016, 0.2797, 0.7812], ["O", 0.2755, 0.9691, 0.5611], ["Y", 0.0032, 0.0754, 0.7261], ["O", 0.8386, 0.1044, 0.6731], ["O", 0.5187, 0.9749, 0.7653], ["O", 0.8463, 0.8234, 0.4751], ["Y", 0.2088, 0.6954, 0.6422], ["O", 0.9831, 0.1902, 0.9515], ["O", 0.6598, 0.267, 0.5057], ["O", 0.2848, 0.3865, 0.7102], ["Lu", 0.5884, 0.4416, 0.8001], ["O", 0.8218, 0.1412, 0.7579], ["O", 0.6492, 0.1674, 0.9714], ["Y", 0.3963, 0.5633, 0.7182], ["O", 0.9855, 0.0087, 0.5027], ["O", 0.4719, 0.6639, 0.9322], ["O", 0.3213, 0.8216, 0.801], ["Y", 0.4769, 0.2938, 0.5446], ["O", 0.2196, 0.0804, 0.9577], ["Lu", 0.5432, 0.7861, 0.6514], ["O", 0.6217, 0.8342, 0.5755], ["O", 0.4083, 0.3934, 0.4754], ["Y", 0.6835, 0.2946, 0.9076], ["O", 0.2924, 0.0967, 0.7938], ["Y", 0.1272, 0.3306, 0.5419], ["Y", 0.1866, 0.9956, 0.5034], ["Lu", 0.4658, 0.9201, 0.5446], ["O", 0.1296, 0.6263, 0.9676], ["O", 0.122, 0.502, 0.6486], ["O", 0.2964, 0.4199, 0.5614], ["O", 0.0003, 0.539, 0.8774], ["Y", 0.6485, 0.1242, 0.6309], ["O", 0.007, 0.2661, 0.6985], ["Y", 0.2673, 0.6071, 0.5308], ["O", 0.0039, 0.8271, 0.9506], ["O", 0.8902, 0.0198, 0.8795], ["O", 0.5497, 0.8016, 0.8594], ["O", 0.3379, 0.3187, 0.8576], ["Lu", 0.7087, 0.9878, 0.734], ["O", 0.088, 0.5096, 0.5004], ["Lu", 0.0302, 0.7623, 0.7298], ["Y", 0.2493, 0.0453, 0.6274], ["Y", 0.0231, 0.3555, 0.911], ["O", 0.8922, 0.8994, 0.7208], ["O", 0.7186, 0.5923, 0.9513], ["O", 0.2668, 0.6432, 0.8751], ["Y", 0.3422, 0.9282, 0.7268], ["O", 0.7343, 0.3189, 0.6237], ["O", 0.7209, 0.9337, 0.9504], ["Lu", 0.8345, 0.7655, 0.8099], ["O", 0.8804, 0.363, 0.4787], ["Lu", 0.2787, 0.3871, 0.6339], ["O", 0.5873, 0.4627, 0.5637], ["O", 0.6587, 0.1553, 0.8603], ["Lu", 0.3205, 0.1888, 0.9126], ["O", 0.4627, 0.7566, 0.7168], ["O", 0.8252, 0.582, 0.5539], ["O", 0.7524, 0.9466, 0.8099], ["Lu", 0.1872, 0.2522, 0.8159], ["O", 0.8192, 0.0791, 0.5889], ["O", 0.1786, 0.8928, 0.8832], ["Y", 0.5875, 0.4574, 0.6381], ["O", 0.3687, 0.867, 0.967], ["O", 0.1981, 0.6402, 0.7281], ["Lu", 0.642, 0.6364, 0.8869], ["Lu", 0.7485, 0.5874, 0.7225], ["O", 0.6285, 0.6199, 0.4732], ["O", 0.735, 0.5944, 0.8266], ["Y", 0.7848, 0.2865, 0.7111], ["Y", 0.6942, 0.9561, 0.8791], ["O", 0.1705, 0.2306, 0.6046], ["Y", 0.0796, 0.4462, 0.718], ["O", 0.6756, 0.6395, 0.6531], ["O", 0.334, 0.8587, 0.6493], ["O", 0.8627, 0.3827, 0.9697], ["Y", 0.8151, 0.7686, 0.9551], ["O", 0.6973, 0.7546, 0.7562], ["O", 0.4189, 0.0355, 0.8835], ["O", 0.433, 0.7093, 0.5385], ["O", 0.5971, 0.9744, 0.4951], ["O", 0.8795, 0.4812, 0.6846], ["Y", 0.7811, 0.9564, 0.5374], ["Y", 0.3799, 0.4759, 0.9002], ["Y", 0.7832, 0.3813, 0.5502], ["O", 0.579, 0.4465, 0.8737], ["O", 0.3856, 0.5723, 0.6445], ["O", 0.0428, 0.1102, 0.7993], ["O", 0.3316, 0.0961, 0.6897], ["Y", 0.4408, 0.2474, 0.7133], ["Lu", 0.0866, 0.7067, 0.8942], ["O", 0.9628, 0.3666, 0.5812], ["Y", 0.9803, 0.7081, 0.5287], ["O", 0.133, 0.1986, 0.8807]]}, "definitions": "The barrier for holes is the channel's valence edge less the insulator's, and that for electrons is the insulator's conduction edge less the channel's. By our own rule, the glass's valence edge passes over one filled level for every 20 anions, which in oxides usually puts it 0.2 to 0.7 eV under the highest, and with nitrogen can put it further. Its conduction edge passes over up to as many empty levels that are spread over fewer than ten atoms.", "run_times": ["r²SCAN and HSE06 on the channel's crystal in our DFT code (8 atoms): 15 s on 16 vCPUs (AMD EPYC).", "melt, quench and vibrations of the glass with PET-MAD, 6 runs (100 atoms): 1,882 to 2,860 s each on 4 vCPUs (AMD EPYC).", "r²SCAN relaxation of the glass in our DFT code, 6 runs (100 atoms): 301 to 1,227 s each on 16 vCPUs (AMD EPYC, Intel Xeon).", "levels of the glass in our DFT code, once with HSE06 and twice with dielectric-dependent PBE0, 6 runs (100 atoms): 494 to 802 s each on 16 vCPUs (AMD EPYC, Intel Xeon).", "melt and quench of the insulator on the channel with PET-MAD, 10 runs (215 atoms): 1,007 to 3,226 s each on 16 vCPUs (AMD EPYC).", "r²SCAN relaxation of the stack in our DFT code, 10 runs (215 atoms): 233 to 725 s each on 16 vCPUs (AMD EPYC, Intel Xeon)."]}